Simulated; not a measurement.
{"formula": "BaCd2As2", "space_group": "P-3m1", "property": "point defect", "of": {"defect": "C on As's site"}, "method": {"name": "HSE06 supercell at one k-point, with the atoms held where r²SCAN+rVV10 left them after a search in PBEsol, and corrected for its size", "program": "VASP 6.6.1, with our DFT code for the band gap and the permittivities, and pydefect 0.10.1 for the correction"}, "notes": ["Charges from +1 to −1 were calculated, in a supercell of 50 atoms whose images lie 11.0 Å apart. There, at one mean-value k-point, away from Γ, VASP relaxed eight defect structures with PBEsol, and then, with r²SCAN+rVV10, the best at each charge that the defect held. A relaxation stops, often at its first step in the second functional, once it is predicted to gain under 4 meV more in the first or 8 meV in the second, and that gain is counted. One that runs out of steps may have up to 50 meV left. The size correction (after Kumagai and Oba) uses a static permittivity of 19 to 23 by axis.", "Only the nearest neighbours are listed, so longer bonds may be left out.", "A shallow level's depth isn't the hybrid's own, since the model takes its mass and permittivity from the study in r²SCAN."], "caution": "Some of these results are doubtful; see the notes after them.", "structure": {"cell": {"a": 4.521, "c": 7.688}, "sites": [["Ba", "1a", 0, 0, 0], ["Cd", "2d", "1/3", "2/3", 0.3708], ["As", "2d", "1/3", "2/3", 0.7367]], "relaxed_in": "r²SCAN+rVV10", "starting_structure": "a calculated one from the Materials Project"}, "values": {"host_band_gap_eV": 0.98, "stable_charges": [0, -1], "transition_levels": [{"charges": "0/-1", "above_valence_band_eV": 0.01, "below_conduction_band_eV": 0.97, "kind": "shallow acceptor"}]}, "ground_state": {"method": "r²SCAN+rVV10", "program": "our DFT code", "energy_above_hull_meV_per_atom": 0, "magnetic_order": "none"}, "notes_on_the_results": {"notes": ["VASP then ran HSE06 on two of the defect's structures and on the perfect cell, with the atoms held. Those are the states that were stable in r²SCAN or might become so, and the hybrid hasn't tested any other charge. The valence-band top is the perfect cell's highest level, moved by r²SCAN's step from its k-point to the true top, and the gap of 1.0 eV is HSE06's by our DFT code.", "As the Fermi level rises through the gap, the defect's charge goes from 0 to −1. (0/−1) is shallow: no deeper state of its hole was found, and a hydrogen-like model with a calculated band mass of 0.39 free-electron masses binds it by roughly 0.013 eV. No positive state was found to be stable in the gap.", "Counting from the valence-band top, the study from r²SCAN+rVV10's energies, in the same gap, has (0/−1) shallow, about 0.013 eV from the valence-band top by a hydrogen-like model.", "At a charge of −1, it has 4 Cd at 2.36 to 2.74 Å and 3 Ba at 3.13 Å, where As had 4 Cd at 2.74 to 2.81 Å and 3 Ba at 3.30 Å.", "In HSE06 some of the charge is in a band at a charge of 0, so that state is left out.", "These further numbers aren't settled. A state at a charge of 0 isn't counted, since some of the charge is in a band. If it is counted, then by HSE06's own states, at 0 and −1, (0/−1) lies 0.06 eV inside the valence band. The energy of so spread a hole depends on the cell. At its one k-point, the perfect crystal's highest filled level lies 0.31 eV below the valence-band top, and the hole gains up to 0.10 eV by exchange with itself.", "The remaining notes are on the crystal's structure and ground state.", "Learned potentials relaxed some other structures of this formula and put them higher, and DFT didn't calculate them, so one may still be lower.", "At its size, the gap in r²SCAN+rVV10 is typically 20 to 40% too narrow, by our tests, and can be under half the real one."], "on_the_method": {"known_error": "Only two deep acceptors' levels were checked, which were 0.06 and 0.13 eV deeper than measured."}}, "run_times": {"this_property": ["Our DFT code, r²SCAN single point, 2 runs (5 atoms): 4 s (75 k-points) and 6 s (320 k-points) on 4 vCPUs (AMD EPYC).", "Our DFT code, r²SCAN single point with band energies, 5 runs (5 atoms, 196 k-points): from 5 s (bands at 6 k-points) to 11 s (bands at 118 k-points) on 4 vCPUs (AMD EPYC), summing to 35 s.", "Our DFT code, HSE06 single point with band energies (5 atoms, 144 k-points, bands at 1 k-point): 22 s on 16 vCPUs (AMD EPYC).", "Our DFT code, r²SCAN single point with band energies (5 atoms, 196 k-points, bands at 4 k-points): 13 s on 4 vCPUs (Intel Xeon).", "Our DFT code, r²SCAN DFPT Γ-point phonons, permittivity and Born charges with their ground state (5 atoms, 320 k-points, 845-point k-mesh for the density and further k-points of its own for the field's response): 42 s on 16 vCPUs (AMD EPYC).", "pydefect, finite-size charge corrections, 8 runs: 2 to 3 s each on 4 vCPUs, summing to 19 s.", "Its runs, timed or not, include those on the perfect crystal, and the semilocal search for the defect's structures."]}}